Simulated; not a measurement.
{"formula": "Y3PdSn2", "space_group": "Pnma", "property": "Mössbauer parameters", "of": {"nucleus": "119Sn"}, "method": {"name": "r²SCAN", "program": "dft", "known_error": "In our tests its isomer shifts missed 27 measured ones by 0.12 mm/s on average, and its splittings were typically a quarter off, and too large for tin(II)."}, "notes": ["The parameters are for atoms at rest. Velocities are for the γ ray of 23.87 keV. The splitting has the sign of eQVzz, for the excited level's tabulated quadrupole moment Q of −132 mb (Stone, IAEA, INDC(NDS)-0833, 2021). A site's number counts its element's sites in the structure's order.", "The hyperfine field rests on the calculated magnetic order, leaves out its orbital and dipolar parts, and isn't given as a value. At Sb in Pd₂MnSb it was 15% too large (Phys. Rev. C 13, OSTI 7362589).", "The isomer shift is against CaSnO₃ or SnO₂, from the density at the nucleus by a straight line that is fitted to the measured shifts of 27 sites. How well it ranks similar crystals hasn't been tested.", "Spin–orbit coupling is left out, which can move the gradients at and beside Sn. In our tests it moved some heavy elements' by next to nothing, and Bi's in Bi₂Se₃ by over half.", "The gradients are those of the magnetic state, whose order, uneven filling of the orbitals or slight distortion can give a site a gradient or an asymmetry that the structure's symmetry forbids.", "Where the asymmetry is near 1, the signs and Vzz's axis say little."], "caution": "The crystal's structure or ground state is in some doubt; see the notes after the results.", "structure": {"cell": {"a": 12.127, "b": 4.5, "c": 11.611}, "sites": [["Y", "4c", 0.0539, 0.25, 0.1292], ["Y", "4c", 0.2301, 0.25, 0.7992], ["Y", "4c", 0.3749, 0.25, 0.0566], ["Pd", "4c", 0.1233, 0.25, 0.3735], ["Sn", "4c", 0.3136, 0.25, 0.5029], ["Sn", "4c", 0.4957, 0.25, 0.811]], "relaxed_in": "r²SCAN", "starting_structure": "a calculated one from the Alexandria database"}, "values": {"sites": {"Sn1": {"isomer_shift_mm_per_s": 1.74, "quadrupole_splitting_mm_per_s": -0.71, "Vzz_1e21_V_per_m2": 7.63, "asymmetry": 0.88, "Vzz_axis": "at 49° to its shortest bond (to Pd)", "contact_hyperfine_field_T": null}, "Sn2": {"isomer_shift_mm_per_s": 1.72, "quadrupole_splitting_mm_per_s": 0.26, "Vzz_1e21_V_per_m2": 2.73, "asymmetry": 0.99, "contact_hyperfine_field_T": null}}, "mean_isomer_shift_mm_per_s": 1.73}, "ground_state": {"method": "r²SCAN", "program": "dft", "energy_above_hull_meV_per_atom": 0, "magnetic_order": "ferromagnetic", "kind_of_order_is_decided_in_this_method": false}, "notes_on_the_results": {"notes": ["At Sn1 the calculation gives a contact hyperfine field of +2.0 T, counted as positive along the crystal's net spin moment.", "At Sn2 the asymmetry is so near 1 that the quadrupole splitting and Vzz have no sign.", "At Sn2 the calculation gives a contact hyperfine field of −0.4 T, counted as positive along the crystal's net spin moment.", "By Löwdin's projections, Sn1's valence shell holds 1.38 s and 3.38 p electrons, of which the p orbital along the axis of Vzz holds 1.08 electrons, and the two across it 1.15 each on average; Sn2's valence shell holds 1.34 s and 3.38 p electrons, of which the p orbital along the axis of Vzz holds 1.14 electrons, and the two across it 1.12 each on average. These counts move charge from anions to cations, so they compare only between sites with like neighbours, and to about 0.03 electron. In our tests an imbalance of under 0.2 electron followed the gradient poorly. In a few test crystals an s electron was worth about +3.6 mm/s of shift, and a p electron −0.4.", "The remaining notes are on the crystal's structure and ground state.", "The magnetic order is undecided, since a rougher run with opposed spins, which are slight within the atomic spheres, ended near or below parallel spins and wasn't followed up. DFT often gives a metal weak moments that the real one lacks, so this one's may not be real."]}, "run_times": {"this_property": ["r²SCAN single point with electric field gradients, 2 runs (24 atoms, spin-polarised): 95 s (144 k-points) and 5.5 min (350 k-points) on 16 vCPUs.", "r²SCAN single point (24 atoms, 144 k-points, spin-polarised): 2.7 min on 16 vCPUs (Intel Xeon).", "Together these used 2.6 vCPU-hours."]}}